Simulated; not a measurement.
{"formula": "V11FeB8", "space_group": "P2/m", "property": "orbital make-up of the electronic states", "method": {"name": "r²SCAN, with Löwdin's projections of the states", "program": "our DFT code", "known_error": "In our tests on 61 crystals, our DFT code and VASP agreed within 0.05 eV on a centre and 1 point on a share nine times in ten, but another choice of orbitals often changes a share by 10 to 60% of itself, and typically moves a centre by 0.1 eV, or by 0.3 for an early metal's d and 0.7 for a metal's p."}, "notes": ["Our DFT code projects the states on free atoms' orbitals, made orthogonal by Löwdin's method, and our own script averages over energy, so counts and shares are approximate.", "A shell's centre is the mean energy of the middle 80% of its filled states, over all its element's atoms, and its marks are the means around their 10% and 90% points. Its count includes its share of the bonds, so a formally empty shell has one too.", "Energies are from the Fermi level, and states are counted down to −12 eV, or −17 for V 3d and B 2p. A shell may have gaps between its marks, so its centre is a mean and needn't be a level. Weight in a distant band can pull a mark far out, and the centre too.", "Densities of states are of both spins, and are converged to about 5%, except beside narrow peaks and in dips. Those at the Fermi level are averaged over about 0.1 eV, so beside a steep edge they take in its tail.", "The rest of the states lies in shells that aren't named, such as most elements' outer s, or in no orbital, as between the atoms. Most metals' empty p shells aren't projected on, so their neighbours' counts and shares take in part of that weight.", "The remaining notes are on the crystal's structure and ground state.", "r²SCAN puts the magnetic metals Cr, Fe and Co too low in energy beside many of their compounds, so one that has been made can seem unstable, most of all where that element is among its competing phases.", "r²SCAN can give a metal moments that are too large, or that the real one lacks, and can choose the wrong order."], "caution": "The crystal's structure or ground state is in some doubt; see the notes after the results.", "structure": {"cell": {"a": 5.679, "b": 3.006, "c": 11.341, "beta": 90.02}, "sites": [["V", "1a", 0, 0, 0], ["V", "2m", 0.4996, 0, 0.749], ["V", "2n", 0.1779, 0.5, 0.3407], ["V", "2n", 0.1781, 0.5, 0.8382], ["V", "2n", 0.3217, 0.5, 0.0897], ["V", "2n", 0.3209, 0.5, 0.5879], ["Fe", "1c", 0, 0, 0.5], ["B", "2m", 0.1107, 0, 0.6927], ["B", "2m", 0.1114, 0, 0.1961], ["B", "2m", 0.3899, 0, 0.4445], ["B", "2m", 0.3888, 0, 0.9443]], "relaxed_in": "r²SCAN", "starting_structure": "a calculated one from the Materials Project"}, "values": {"filled_shells": {"V 3d": {"electrons_per_atom": 3.9, "centre_eV": -2.15, "lower_mark_eV": -5.2, "upper_mark_eV": -0.6}, "Fe 3d": {"electrons_per_atom": 6.7, "centre_eV": -2.62, "lower_mark_eV": -4.6, "upper_mark_eV": -0.8}, "B 2p": {"electrons_per_atom": 2.7, "centre_eV": -3.78, "lower_mark_eV": -7.3, "upper_mark_eV": -1.7}}, "states_at_the_fermi_level_per_eV_per_atom": 0.36, "mean_states_per_eV_per_atom_in_ranges_from_the_fermi_level": {"−1.5 to 0 eV": 0.66, "−0.3 to 0 eV": 0.37, "0 to 0.3 eV": 0.34, "0 to 1.5 eV": 0.49}, "shares_at_the_fermi_level_percent": {"V 3d": 79, "Fe 3d": 7, "B 2p": 7, "the rest": 7}, "states_at_the_fermi_level_per_eV_per_atom_of_its_element": {"V 3d": 0.51, "Fe 3d": 0.52, "B 2p": 0.063}}, "ground_state": {"method": "r²SCAN", "program": "our DFT code", "energy_above_hull_meV_per_atom": 18, "magnetic_order": "ferromagnetic", "kind_of_order_is_decided_in_this_method": false}, "notes_on_the_results": {"notes": ["Within 1.5 eV of the Fermi level the density of states, per eV and atom and averaged over about 0.1 eV, is highest (1.01) at −1.35 eV. Within 1.5 eV of the Fermi level it is lowest (0.34) at +0.20 eV.", "The remaining notes are on the crystal's structure and ground state.", "The magnetic order is undecided, since the lowest states are too close to rank with confidence.", "A non-collinear magnetic order, of which none was calculated, is likely to be lower."]}, "run_times": {"this_property": ["Our DFT code, r²SCAN single point with density of states, 2 runs (20 atoms, 1,584-point k-mesh for the density of states, spin-polarised): 2.4 min (216 k-points) and 4.5 min (900 k-points) on 16 vCPUs (AMD EPYC)."]}}